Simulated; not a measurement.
{"material": "amorphous Al₀.₆Si₀.₄O₁.₇ on SiGe", "family": "amorphous insulators on silicon, germanium and other cubic channels", "design": {"channel": "SiGe", "host": "Al", "guest": "Si", "share": 0.4, "nitrogen": 0}, "what": "one periodic stack of amorphous Al₀.₆Si₀.₄O₁.₇ and SiGe(001), with two interfaces", "formula": "Al30Ge44O101Si64", "method": "A stack is periodic, with two abrupt interfaces on SiGe(001), and has no native oxide, interlayer, hydrogen or fixed charge. The insulator has just enough extra anions to take the electrons of the faces' cut bonds. The channel is an unstrained, ordered cell of eight atoms, and not a random alloy. The insulator was melted and quenched between the faces by the learned potential PET-MAD, with every mass set to 25 u, under restraints that keep the channel whole, its back bonds free of anions, the anions apart and the film unpolarised. Then r²SCAN relaxed it for up to about eight steps at one k-point, with the channel's inner planes held, and lined up the two sides by the potentials at their atoms. The insulator's edges are medians over 6 cells of the glass alone, which PET-MAD quenched and r²SCAN relaxed. They are from PBE0 with 1/ε∞ of exact exchange, in one snapshot of PET-MAD's zero-point and 300 K vibrations. The channel's edges are HSE06's at r²SCAN's lattice, with the valence edge raised as spin–orbit coupling raises r²SCAN's. The code is our DFT code, but for the channel's lattice and spin–orbit shift and the glass's ε∞, which are VASP's.", "check_against_measurements": {"summary": "This method failed its check, against internal photoemission from one group on 12 channels and photoemission from seven groups on silicon. Between channels, a change in the insulator's conduction edge over the channel's valence edge was 0.68 eV off (root mean square), where 0.5 was allowed and predicting no change gives 0.70. A change of insulator was 0.69 eV off for electrons, against 0.64, and 0.87 for holes, against 0.92. Without silica, both were about twice as far off as predicting no change. Against internal photoemission, the conduction edges of insulators other than silica lay 0.5 eV too low on silicon, on average, and 0.5 eV too high on germanium. Barriers for holes were 0.7 eV too high on average, and Al₂O₃'s and HfO₂'s on silicon 0.9 to 2.3 eV too high. Nine of the alloy channels weren't compared, SiGe among them. The channel's gap, which the barrier for electrons subtracts, is unchecked, as are the density, the permittivity and the bonds.", "properties": {}}, "caveats": ["The potential feels no long-range field, and it sets where the ions near the interface end up, and so the interface's dipole. Melting eight pairs again in r²SCAN moved their mean barriers by up to 0.7 eV, and the standard errors leave that out.", "A stack has a gap if r²SCAN gives it over 0.3 eV at its one k-point. The others are averaged in, and the mean is unsound if they are the majority.", "By our own rule, a cell is partly crystallised if its cations' strongest Bragg peak is over half a perfect crystal's. Glassy ones have 0.15 to 0.4 of it, and some lie between.", "The hybrid's gaps of these glasses can miss those of real films by about 2 eV either way. Silica's is 9.9 eV against a measured 8.9 (Afanas'ev and Stesmans, 2000)."], "this_stack": {"electron_barrier_ev": 3.229, "hole_barrier_ev": 4.03, "r2scan_gap_at_one_k_point_ev": 0.259}, "mean_of_all_stacks": {"electron_barrier_ev": 3.029, "hole_barrier_ev": 4.23, "percent_with_a_gap": 80.0}, "partly_crystallised": false, "strongest_bragg_peak_of_the_cations": 0.213, "mean_atom_of_the_channel_faces": {"bonds_to_insulator_anions": 1.875, "bonds_to_insulator_cations": 0.0, "bonds_along_the_face": 0.0, "share_with_under_four_bonds": 0.125}, "largest_force_left_ev_angstrom": 0.325, "quench_ps": 13.8, "structure_from_learned_potential": {"lattice_angstrom": [[11.106, 0.0, 0.0], [0.0, 11.106, 0.0], [0.0, 0.0, 33.119]], "sites_fractional": [["Si", 0.9957, 0.0257, 0.4213], ["Ge", 0.2844, 0.2812, 0.4195], ["Si", 0.0239, 0.5237, 0.4278], ["Ge", 0.2317, 0.7375, 0.4226], ["Si", 0.525, 0.0133, 0.4202], ["Ge", 0.7362, 0.2251, 0.4159], ["Si", 0.4953, 0.484, 0.4247], ["Ge", 0.7524, 0.7533, 0.4055], ["Si", 0.1219, 0.3831, 0.3821], ["Ge", 0.3841, 0.1236, 0.379], ["Si", 0.1108, 0.8776, 0.3819], ["Ge", 0.3821, 0.6241, 0.3819], ["Si", 0.6204, 0.3751, 0.3792], ["Ge", 0.8793, 0.126, 0.3723], ["Si", 0.6171, 0.883, 0.3729], ["Ge", 0.8942, 0.6162, 0.3769], ["Si", 0.0086, 0.2555, 0.3361], ["Ge", 0.2436, 0.9998, 0.3387], ["Si", 0.0056, 0.7529, 0.3354], ["Ge", 0.2487, 0.5038, 0.3377], ["Si", 0.504, 0.2503, 0.3358], ["Ge", 0.7489, 0.0021, 0.3328], ["Si", 0.4993, 0.7457, 0.3358], ["Ge", 0.7469, 0.499, 0.3368], ["Si", 0.1223, 0.125, 0.2934], ["Ge", 0.3778, 0.375, 0.2934], ["Si", 0.1223, 0.625, 0.2934], ["Ge", 0.3778, 0.875, 0.2934], ["Si", 0.6223, 0.125, 0.2934], ["Ge", 0.8778, 0.375, 0.2934], ["Si", 0.6223, 0.625, 0.2934], ["Ge", 0.8778, 0.875, 0.2934], ["Si", 0.0027, 0.0, 0.2515], ["Ge", 0.2472, 0.25, 0.2515], ["Si", 0.0027, 0.5, 0.2515], ["Ge", 0.2472, 0.75, 0.2515], ["Si", 0.5027, 0.0, 0.2515], ["Ge", 0.7472, 0.25, 0.2515], ["Si", 0.5027, 0.5, 0.2515], ["Ge", 0.7472, 0.75, 0.2515], ["Si", 0.1223, 0.375, 0.2096], ["Ge", 0.3778, 0.125, 0.2096], ["Si", 0.1223, 0.875, 0.2096], ["Ge", 0.3778, 0.625, 0.2096], ["Si", 0.6223, 0.375, 0.2096], ["Ge", 0.8778, 0.125, 0.2096], ["Si", 0.6223, 0.875, 0.2096], ["Ge", 0.8778, 0.625, 0.2096], ["Si", 0.0027, 0.25, 0.1677], ["Ge", 0.2472, 0.0, 0.1677], ["Si", 0.0027, 0.75, 0.1677], ["Ge", 0.2472, 0.5, 0.1677], ["Si", 0.5027, 0.25, 0.1677], ["Ge", 0.7472, 0.0, 0.1677], ["Si", 0.5027, 0.75, 0.1677], ["Ge", 0.7472, 0.5, 0.1677], ["Si", 0.1223, 0.125, 0.1258], ["Ge", 0.3778, 0.375, 0.1258], ["Si", 0.1223, 0.625, 0.1258], ["Ge", 0.3778, 0.875, 0.1258], ["Si", 0.6223, 0.125, 0.1258], ["Ge", 0.8778, 0.375, 0.1258], ["Si", 0.6223, 0.625, 0.1258], ["Ge", 0.8778, 0.875, 0.1258], ["Si", 0.9994, 0.0061, 0.0843], ["Ge", 0.2499, 0.2472, 0.0849], ["Si", 0.0056, 0.4993, 0.0824], ["Ge", 0.2474, 0.7491, 0.0819], ["Si", 0.505, 0.9984, 0.0842], ["Ge", 0.7499, 0.2489, 0.083], ["Si", 0.4958, 0.5091, 0.0859], ["Ge", 0.7521, 0.7455, 0.0846], ["Si", 0.1272, 0.3688, 0.0425], ["Ge", 0.3894, 0.1318, 0.0438], ["Si", 0.1199, 0.8827, 0.0436], ["Ge", 0.3863, 0.6326, 0.0392], ["Si", 0.6181, 0.3846, 0.0485], ["Ge", 0.8798, 0.1268, 0.0391], ["Si", 0.6308, 0.8752, 0.0447], ["Ge", 0.885, 0.6291, 0.0408], ["Si", 0.0319, 0.2298, 0.9978], ["Ge", 0.2423, 0.0223, 0.0042], ["Si", 0.9749, 0.7894, 0.0018], ["Ge", 0.2792, 0.4722, 0.0027], ["Si", 0.4962, 0.2778, 0.004], ["Ge", 0.7493, 0.9945, 0.9976], ["Si", 0.5377, 0.7398, 0.9992], ["Ge", 0.7297, 0.5151, 0.0048], ["O", 0.2084, 0.0191, 0.4973], ["O", 0.111, 0.4492, 0.7289], ["O", 0.6923, 0.8197, 0.8648], ["O", 0.5316, 0.2116, 0.5028], ["Al", 0.3236, 0.9203, 0.4898], ["Al", 0.7306, 0.4803, 0.785], ["Al", 0.3959, 0.2812, 0.5054], ["O", 0.7741, 0.9672, 0.7156], ["O", 0.918, 0.2775, 0.6078], ["O", 0.8034, 0.1508, 0.9255], ["O", 0.0298, 0.3371, 0.82], ["Al", 0.4987, 0.0938, 0.8679], ["O", 0.0084, 0.6274, 0.5365], ["Al", 0.0637, 0.9583, 0.8587], ["O", 0.0031, 0.5422, 0.6107], ["O", 0.131, 0.6177, 0.4358], ["O", 0.1333, 0.1292, 0.9866], ["O", 0.9076, 0.1617, 0.6931], ["Si", 0.7919, 0.83, 0.7022], ["O", 0.2072, 0.4156, 0.8862], ["O", 0.6581, 0.7767, 0.6949], ["O", 0.103, 0.8527, 0.8943], ["Si", 0.0415, 0.6576, 0.5826], ["O", 0.1161, 0.9407, 0.8101], ["Si", 0.9779, 0.872, 0.6322], ["O", 0.2764, 0.7872, 0.4695], ["O", 0.813, 0.3667, 0.8857], ["Si", 0.6481, 0.646, 0.4877], ["O", 0.3769, 0.8687, 0.8912], ["O", 0.8959, 0.4095, 0.5481], ["O", 0.8162, 0.2553, 0.459], ["O", 0.6314, 0.1069, 0.4298], ["O", 0.1189, 0.8577, 0.6496], ["O", 0.8673, 0.8789, 0.9903], ["O", 0.4663, 0.9418, 0.4584], ["Al", 0.574, 0.8047, 0.7371], ["O", 0.6688, 0.2997, 0.5921], ["O", 0.3538, 0.4027, 0.6076], ["O", 0.2744, 0.7138, 0.75], ["O", 0.2311, 0.577, 0.6741], ["O", 0.048, 0.7138, 0.7708], ["O", 0.8928, 0.7326, 0.9017], ["Al", 0.8473, 0.3274, 0.9338], ["Si", 0.3545, 0.1983, 0.8104], ["Al", 0.9687, 0.1948, 0.8206], ["O", 0.5203, 0.6458, 0.7516], ["O", 0.715, 0.739, 0.4552], ["Al", 0.1643, 0.8059, 0.7848], ["O", 0.6775, 0.1959, 0.7312], ["Si", 0.5245, 0.6279, 0.8043], ["Al", 0.3968, 0.0633, 0.5694], ["O", 0.0337, 0.1869, 0.5045], ["O", 0.3112, 0.9716, 0.9595], ["Si", 0.4889, 0.5115, 0.7279], ["O", 0.5035, 0.2379, 0.6475], ["O", 0.1456, 0.5159, 0.8031], ["O", 0.6677, 0.9858, 0.5129], ["Al", 0.0235, 0.4402, 0.7739], ["Al", 0.8843, 0.15, 0.4914], ["Al", 0.7458, 0.1085, 0.6962], ["O", 0.7496, 0.5786, 0.512], ["Al", 0.173, 0.3925, 0.8365], ["Si", 0.2322, 0.4693, 0.7055], ["O", 0.6107, 0.2013, 0.8826], ["O", 0.3329, 0.6228, 0.8973], ["O", 0.4087, 0.5495, 0.8128], ["O", 0.1962, 0.9127, 0.7409], ["Al", 0.5533, 0.8901, 0.5072], ["O", 0.3474, 0.4136, 0.5274], ["O", 0.4926, 0.7496, 0.8324], ["Si", 0.0362, 0.7372, 0.9135], ["Al", 0.9, 0.5341, 0.5149], ["O", 0.1269, 0.187, 0.7253], ["O", 0.8762, 0.745, 0.8216], ["O", 0.9146, 0.0147, 0.4613], ["O", 0.3601, 0.1461, 0.8566], ["O", 0.8371, 0.7472, 0.7406], ["Si", 0.835, 0.8019, 0.8636], ["O", 0.5597, 0.7358, 0.5109], ["O", 0.8226, 0.1622, 0.8393], ["O", 0.1087, 0.2171, 0.6479], ["O", 0.4912, 0.8179, 0.961], ["O", 0.2844, 0.334, 0.6857], ["O", 0.2158, 0.5223, 0.9584], ["O", 0.7708, 0.4218, 0.9662], ["Si", 0.422, 0.9187, 0.9333], ["Si", 0.3127, 0.8327, 0.7238], ["Si", 0.2197, 0.5403, 0.9095], ["O", 0.2484, 0.7306, 0.8231], ["Si", 0.2052, 0.2016, 0.6823], ["O", 0.0298, 0.1139, 0.865], ["O", 0.3152, 0.9887, 0.6042], ["Al", 0.6087, 0.2723, 0.7678], ["O", 0.9579, 0.0126, 0.6251], ["Si", 0.6094, 0.1918, 0.6182], ["O", 0.5545, 0.104, 0.5807], ["O", 0.895, 0.9381, 0.8677], ["Si", 0.9098, 0.6926, 0.7773], ["O", 0.3434, 0.4925, 0.7406], ["O", 0.2616, 0.2347, 0.4727], ["O", 0.9671, 0.7821, 0.5946], ["O", 0.5558, 0.9889, 0.8359], ["O", 0.0459, 0.7425, 0.9627], ["Al", 0.8074, 0.2953, 0.5691], ["O", 0.982, 0.2935, 0.9582], ["O", 0.0955, 0.614, 0.8996], ["O", 0.4891, 0.4841, 0.6812], ["O", 0.2798, 0.3198, 0.8096], ["O", 0.7901, 0.1756, 0.5346], ["Al", 0.209, 0.7087, 0.6462], ["O", 0.8899, 0.8173, 0.667], ["Al", 0.0102, 0.4018, 0.5878], ["O", 0.1812, 0.6853, 0.596], ["O", 0.277, 0.078, 0.6809], ["O", 0.9964, 0.1131, 0.7742], ["O", 0.9493, 0.4895, 0.4662], ["Al", 0.3487, 0.7394, 0.8635], ["O", 0.1481, 0.3567, 0.5715], ["Si", 0.1469, 0.1378, 0.4806], ["O", 0.2892, 0.1028, 0.7817], ["O", 0.5188, 0.028, 0.9204], ["O", 0.4925, 0.2216, 0.7964], ["Al", 0.2543, 0.9551, 0.6485], ["O", 0.3355, 0.2079, 0.5542], ["O", 0.5961, 0.4344, 0.751], ["Al", 0.8763, 0.0902, 0.8827], ["O", 0.882, 0.5417, 0.7786], ["O", 0.927, 0.3253, 0.7515], ["Al", 0.1545, 0.0486, 0.7674], ["Al", 0.2749, 0.5942, 0.7878], ["O", 0.3119, 0.8149, 0.6745], ["O", 0.7078, 0.339, 0.8061], ["O", 0.6568, 0.5851, 0.8145], ["Al", 0.6346, 0.1277, 0.5302], ["O", 0.7093, 0.123, 0.6455], ["O", 0.4407, 0.8825, 0.7362], ["Si", 0.2904, 0.353, 0.5675], ["Si", 0.6006, 0.8581, 0.8282], ["Al", 0.4249, 0.3692, 0.651], ["O", 0.5684, 0.5495, 0.4601], ["O", 0.6293, 0.6331, 0.9862], ["Al", 0.7249, 0.281, 0.8548], ["O", 0.5839, 0.2186, 0.9716], ["O", 0.4195, 0.9467, 0.5314], ["O", 0.1105, 0.1163, 0.4321], ["O", 0.4027, 0.3797, 0.4417], ["Si", 0.9795, 0.2049, 0.7334], ["Al", 0.964, 0.1611, 0.6393], ["O", 0.6439, 0.8297, 0.7836], ["O", 0.3911, 0.3644, 0.9864], ["Al", 0.6404, 0.1353, 0.9321]]}, "structure_after_r2scan": {"lattice_angstrom": [[11.106, 0.0, 0.0], [0.0, 11.106, 0.0], [0.0, 0.0, 33.119]], "sites_fractional": [["Si", 0.9903, 0.0188, 0.4183], ["Ge", 0.2774, 0.2727, 0.4175], ["Si", 0.0229, 0.5136, 0.4252], ["Ge", 0.2276, 0.7294, 0.4203], ["Si", 0.5219, 0.0063, 0.4194], ["Ge", 0.731, 0.2207, 0.4154], ["Si", 0.4868, 0.4763, 0.4224], ["Ge", 0.7512, 0.7515, 0.4043], ["Si", 0.1199, 0.3752, 0.3808], ["Ge", 0.3802, 0.118, 0.3789], ["Si", 0.1084, 0.8709, 0.3812], ["Ge", 0.3807, 0.6224, 0.3809], ["Si", 0.6178, 0.3706, 0.3791], ["Ge", 0.8748, 0.1258, 0.3713], ["Si", 0.6164, 0.8804, 0.3717], ["Ge", 0.8934, 0.6134, 0.3769], ["Si", 0.0056, 0.2527, 0.335], ["Ge", 0.2412, 0.996, 0.338], ["Si", 0.0024, 0.7496, 0.3346], ["Ge", 0.247, 0.5003, 0.3371], ["Si", 0.5011, 0.2466, 0.3356], ["Ge", 0.7468, 0.0, 0.3319], ["Si", 0.4976, 0.7434, 0.3349], ["Ge", 0.7436, 0.4967, 0.3368], ["Si", 0.1223, 0.125, 0.2934], ["Ge", 0.3778, 0.375, 0.2934], ["Si", 0.1223, 0.625, 0.2934], ["Ge", 0.3778, 0.875, 0.2934], ["Si", 0.6223, 0.125, 0.2934], ["Ge", 0.8778, 0.375, 0.2934], ["Si", 0.6223, 0.625, 0.2934], ["Ge", 0.8778, 0.875, 0.2934], ["Si", 0.0027, 0.0, 0.2515], ["Ge", 0.2472, 0.25, 0.2515], ["Si", 0.0027, 0.5, 0.2515], ["Ge", 0.2472, 0.75, 0.2515], ["Si", 0.5027, 0.0, 0.2515], ["Ge", 0.7472, 0.25, 0.2515], ["Si", 0.5027, 0.5, 0.2515], ["Ge", 0.7472, 0.75, 0.2515], ["Si", 0.1223, 0.375, 0.2096], ["Ge", 0.3778, 0.125, 0.2096], ["Si", 0.1223, 0.875, 0.2096], ["Ge", 0.3778, 0.625, 0.2096], ["Si", 0.6223, 0.375, 0.2096], ["Ge", 0.8778, 0.125, 0.2096], ["Si", 0.6223, 0.875, 0.2096], ["Ge", 0.8778, 0.625, 0.2096], ["Si", 0.0027, 0.25, 0.1677], ["Ge", 0.2472, 0.0, 0.1677], ["Si", 0.0027, 0.75, 0.1677], ["Ge", 0.2472, 0.5, 0.1677], ["Si", 0.5027, 0.25, 0.1677], ["Ge", 0.7472, 0.0, 0.1677], ["Si", 0.5027, 0.75, 0.1677], ["Ge", 0.7472, 0.5, 0.1677], ["Si", 0.1223, 0.125, 0.1258], ["Ge", 0.3778, 0.375, 0.1258], ["Si", 0.1223, 0.625, 0.1258], ["Ge", 0.3778, 0.875, 0.1258], ["Si", 0.6223, 0.125, 0.1258], ["Ge", 0.8778, 0.375, 0.1258], ["Si", 0.6223, 0.625, 0.1258], ["Ge", 0.8778, 0.875, 0.1258], ["Si", 0.0004, 0.0024, 0.0836], ["Ge", 0.2495, 0.2458, 0.085], ["Si", 0.0051, 0.4993, 0.083], ["Ge", 0.2474, 0.749, 0.0819], ["Si", 0.5026, 0.0012, 0.0836], ["Ge", 0.7478, 0.2519, 0.0828], ["Si", 0.4996, 0.5058, 0.0844], ["Ge", 0.7497, 0.7507, 0.0844], ["Si", 0.1286, 0.3698, 0.0425], ["Ge", 0.3847, 0.1298, 0.0418], ["Si", 0.1207, 0.8799, 0.0416], ["Ge", 0.3828, 0.6292, 0.0383], ["Si", 0.6228, 0.3849, 0.0439], ["Ge", 0.8875, 0.1394, 0.0393], ["Si", 0.6225, 0.8769, 0.0418], ["Ge", 0.8838, 0.6316, 0.0425], ["Si", 0.0353, 0.2371, 0.9962], ["Ge", 0.2345, 0.0226, 0.0021], ["Si", 0.9792, 0.7787, 0.0016], ["Ge", 0.2825, 0.4633, 0.0021], ["Si", 0.4971, 0.2714, 0.0029], ["Ge", 0.7767, 0.9849, 0.0031], ["Si", 0.5271, 0.7385, 0.9986], ["Ge", 0.7314, 0.53, 0.0033], ["O", 0.2025, 0.0061, 0.4928], ["O", 0.0962, 0.418, 0.7289], ["O", 0.6734, 0.7865, 0.864], ["O", 0.5205, 0.1888, 0.5022], ["Al", 0.3185, 0.9087, 0.4872], ["Al", 0.7139, 0.4518, 0.7857], ["Al", 0.3847, 0.2559, 0.5074], ["O", 0.7678, 0.9394, 0.7158], ["O", 0.9078, 0.2509, 0.6064], ["O", 0.766, 0.0525, 0.9301], ["O", 0.0165, 0.3018, 0.8207], ["Al", 0.4863, 0.0755, 0.8661], ["O", 0.0009, 0.602, 0.5359], ["Al", 0.0448, 0.919, 0.8575], ["O", 0.9858, 0.5167, 0.6098], ["O", 0.1299, 0.6077, 0.433], ["O", 0.1289, 0.1321, 0.9832], ["O", 0.8946, 0.1339, 0.6931], ["Si", 0.7757, 0.8019, 0.7018], ["O", 0.1934, 0.3859, 0.8851], ["O", 0.639, 0.7573, 0.6937], ["O", 0.0868, 0.8036, 0.8893], ["Si", 0.0281, 0.632, 0.5825], ["O", 0.0981, 0.9104, 0.8088], ["Si", 0.9622, 0.8445, 0.6323], ["O", 0.2755, 0.7738, 0.4674], ["O", 0.8071, 0.3373, 0.8881], ["Si", 0.6368, 0.6269, 0.4855], ["O", 0.3578, 0.8484, 0.8901], ["O", 0.8829, 0.3862, 0.5465], ["O", 0.8098, 0.2455, 0.4592], ["O", 0.629, 0.0992, 0.4284], ["O", 0.1031, 0.8297, 0.6497], ["O", 0.8763, 0.8727, 0.9858], ["O", 0.4613, 0.9312, 0.4568], ["Al", 0.5569, 0.7759, 0.737], ["O", 0.6585, 0.2732, 0.5923], ["O", 0.3396, 0.3759, 0.6088], ["O", 0.2546, 0.683, 0.7482], ["O", 0.2155, 0.5458, 0.6738], ["O", 0.0272, 0.6868, 0.7685], ["O", 0.8716, 0.6984, 0.9014], ["Al", 0.8714, 0.3819, 0.931], ["Si", 0.3392, 0.1711, 0.8094], ["Al", 0.9569, 0.1583, 0.8245], ["O", 0.5058, 0.6167, 0.7515], ["O", 0.6766, 0.7186, 0.4478], ["Al", 0.1447, 0.7767, 0.7828], ["O", 0.6661, 0.1664, 0.732], ["Si", 0.507, 0.6016, 0.8047], ["Al", 0.3852, 0.0381, 0.5699], ["O", 0.0262, 0.1713, 0.5027], ["O", 0.2887, 0.962, 0.9563], ["Si", 0.4742, 0.4812, 0.7289], ["O", 0.4892, 0.209, 0.6465], ["O", 0.1279, 0.4866, 0.8029], ["O", 0.6589, 0.9653, 0.5107], ["Al", 0.0074, 0.4086, 0.7737], ["Al", 0.8762, 0.1352, 0.49], ["Al", 0.7343, 0.08, 0.6965], ["O", 0.7502, 0.5663, 0.5054], ["Al", 0.1592, 0.3622, 0.8355], ["Si", 0.2175, 0.4394, 0.7058], ["O", 0.5985, 0.1831, 0.882], ["O", 0.2996, 0.6032, 0.8955], ["O", 0.3916, 0.5222, 0.8123], ["O", 0.1792, 0.8844, 0.7397], ["Al", 0.5443, 0.8694, 0.5069], ["O", 0.3386, 0.3897, 0.5285], ["O", 0.4723, 0.7246, 0.832], ["Si", 0.015, 0.6995, 0.9132], ["Al", 0.8949, 0.5103, 0.5125], ["O", 0.1112, 0.1539, 0.7255], ["O", 0.8556, 0.7057, 0.8209], ["O", 0.9058, 0.0047, 0.4575], ["O", 0.3454, 0.1231, 0.8559], ["O", 0.8134, 0.7118, 0.7395], ["Si", 0.8154, 0.7652, 0.8624], ["O", 0.5553, 0.7162, 0.5116], ["O", 0.8102, 0.1315, 0.8442], ["O", 0.0956, 0.1884, 0.648], ["O", 0.4727, 0.8108, 0.9603], ["O", 0.2704, 0.3036, 0.6864], ["O", 0.204, 0.4923, 0.9579], ["O", 0.7957, 0.484, 0.9584], ["Si", 0.4003, 0.9059, 0.9315], ["Si", 0.2955, 0.8032, 0.7231], ["Si", 0.1988, 0.5094, 0.9094], ["O", 0.2306, 0.704, 0.8209], ["Si", 0.1907, 0.1715, 0.6828], ["O", 0.0118, 0.0724, 0.8685], ["O", 0.3015, 0.9619, 0.6037], ["Al", 0.5978, 0.242, 0.7688], ["O", 0.9429, 0.9856, 0.625], ["Si", 0.598, 0.1651, 0.6181], ["O", 0.5437, 0.0788, 0.5799], ["O", 0.8792, 0.899, 0.8641], ["Si", 0.8904, 0.6603, 0.7759], ["O", 0.3281, 0.4637, 0.7406], ["O", 0.2559, 0.2229, 0.471], ["O", 0.9534, 0.7567, 0.5939], ["O", 0.5445, 0.9645, 0.8365], ["O", 0.0349, 0.7197, 0.9614], ["Al", 0.796, 0.2714, 0.5684], ["O", 0.9719, 0.2958, 0.9575], ["O", 0.0605, 0.5652, 0.9033], ["O", 0.476, 0.4534, 0.6822], ["O", 0.2661, 0.2937, 0.8072], ["O", 0.7793, 0.1545, 0.533], ["Al", 0.1937, 0.6789, 0.6468], ["O", 0.8731, 0.787, 0.6662], ["Al", 0.9969, 0.3774, 0.5866], ["O", 0.1672, 0.6573, 0.5965], ["O", 0.2638, 0.0489, 0.6804], ["O", 0.9802, 0.0855, 0.7757], ["O", 0.9518, 0.4729, 0.4638], ["Al", 0.3242, 0.7202, 0.8627], ["O", 0.1355, 0.3339, 0.5705], ["Si", 0.1402, 0.1267, 0.4784], ["O", 0.2725, 0.0736, 0.782], ["O", 0.4973, 0.0141, 0.919], ["O", 0.4784, 0.1905, 0.7957], ["Al", 0.2394, 0.9264, 0.6479], ["O", 0.3226, 0.1828, 0.5545], ["O", 0.5818, 0.4039, 0.752], ["Al", 0.8542, 0.0432, 0.8861], ["O", 0.8652, 0.5098, 0.7778], ["O", 0.9119, 0.2971, 0.7508], ["Al", 0.1381, 0.0191, 0.7673], ["Al", 0.2575, 0.5662, 0.7875], ["O", 0.2969, 0.7856, 0.6737], ["O", 0.6972, 0.3096, 0.8072], ["O", 0.6385, 0.5561, 0.815], ["Al", 0.6244, 0.1047, 0.5294], ["O", 0.6963, 0.0954, 0.6457], ["O", 0.4229, 0.8522, 0.7362], ["Si", 0.2779, 0.33, 0.5682], ["Si", 0.5823, 0.8314, 0.8281], ["Al", 0.4108, 0.3398, 0.6519], ["O", 0.5533, 0.5266, 0.4618], ["O", 0.6268, 0.6416, 0.9845], ["Al", 0.7182, 0.2557, 0.8563], ["O", 0.5827, 0.2008, 0.9716], ["O", 0.4099, 0.9274, 0.5303], ["O", 0.1031, 0.1104, 0.4298], ["O", 0.389, 0.3758, 0.4368], ["Si", 0.9641, 0.1752, 0.7343], ["Al", 0.9502, 0.1347, 0.6393], ["O", 0.6253, 0.8034, 0.7834], ["O", 0.3957, 0.36, 0.9836], ["Al", 0.6206, 0.1155, 0.9304]]}, "definitions": "The barrier for holes is the channel's valence edge less the insulator's, and that for electrons is the insulator's conduction edge less the channel's. By our own rule, the glass's valence edge passes over one filled level for every 20 anions, which in oxides usually puts it 0.2 to 0.7 eV under the highest, and with nitrogen can put it further. Its conduction edge passes over up to as many empty levels that are spread over fewer than ten atoms.", "run_times": ["r²SCAN and HSE06 on the channel's crystal in our DFT code (8 atoms): 40 s on 16 vCPUs (AMD EPYC).", "melt, quench and vibrations of the glass with PET-MAD, 6 runs (116 atoms): 2,317 to 2,415 s each on 4 vCPUs (AMD EPYC).", "r²SCAN relaxation of the glass in our DFT code, 6 runs (116 atoms): 118 to 211 s each on 16 vCPUs (AMD EPYC, Intel Xeon).", "levels of the glass in our DFT code, once with HSE06 and twice with dielectric-dependent PBE0, 6 runs (116 atoms): 167 to 314 s each on 16 vCPUs (AMD EPYC, Intel Xeon).", "melt and quench of the insulator on the channel with PET-MAD, 10 runs (239 atoms): 990 to 1,347 s each on 16 vCPUs (AMD EPYC).", "r²SCAN relaxation of the stack in our DFT code, 10 runs (239 atoms): 164 to 600 s each on 16 vCPUs (AMD EPYC, Intel Xeon)."]}